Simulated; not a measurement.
{"formula": "Zr6ZnN", "space_group": "P-1", "property": "optical response and colour of a metal", "method": {"name": "r²SCAN", "program": "dft", "known_error": "In our tests on 21 metals, its reflectance near 633 nm missed the measured one by 4 percentage points in the median, but by 19 to 28 in copper, TiN and AuAl₂, and in an earlier test by 38 in VN."}, "notes": ["The spectrum is that of independent particles, without local fields or spin–orbit coupling. The free electrons' damping isn't calculated, but taken as 0.1 eV. The transitions between bands are smeared by 0.1 eV, and their lifetimes, which would smooth peaks and dips, are left out.", "A reflectance is a flat surface's at normal incidence, and the colour is that of its mirror reflection in daylight. They and ε are means over polarisations. The film is free-standing and has that mean ε, and the sunlight is AM1.5G. The sphere is far smaller than the wavelength, and a value for a range is a mean over photon energy.", "The lowest plasmon is taken as the first energy at which ε₁ rises through zero with an ε₂ under 2, or under 5 if that zero is sharp. The strongest peak of energy loss can lie far higher. Over 8 eV ε₁ often grazes zero, so the plasmon can be many eV wide, and another zero could have counted. Its energy hasn't been tested against measurement."], "structure": {"cell": {"a": 5.088, "b": 5.783, "c": 5.929, "alpha": 80.92, "beta": 66.72, "gamma": 89.62}, "sites": [["Zr", "2i", 0.1016, 0.6293, 0.7521], ["Zr", "2i", 0.2643, 0.1782, 0.4853], ["Zr", "2i", 0.4353, 0.7097, 0.1575], ["Zn", "1a", 0, 0, 0], ["N", "1h", 0.5, 0.5, 0.5]], "relaxed_in": "r²SCAN", "starting_structure": "a calculated one from the Alexandria database"}, "values": {"unscreened_plasma_energy_of_free_electrons_eV": 2.57, "least_unscreened_plasma_energy_over_polarisations_eV": 2.11, "polarisation_of_plasmon_and_onset": "in the direction in which the crystal conducts best", "lowest_plasmon_eV": 15.62, "interband_onset_eV": null, "reflectance_percent": {"450 nm": 54, "550 nm": 55, "633 nm": 56, "650 nm": 56}, "permittivity_at_633_nm": {"ε1": 0.75, "ε2": 24}, "interband_ε2": {"0.5 eV": 61, "0.75 eV": 52, "1 eV": 38, "1.25 eV": 32, "1.5 eV": 27, "2 eV": 23, "3 eV": 14, "5 eV": 7.7}, "colour_CIELAB": {"L*": 79, "a*": 1, "b*": 1, "C*": 1}, "sunlight_absorbed_by_an_opaque_piece_percent": 42, "daylight_through_a_10_nm_film_percent": 21, "width_of_hyperbolic_range_eV": 0.0, "absorption_of_a_small_sphere_in_water_um2_per_um3": {"400 to 700 nm": 14, "700 to 1350 nm": 4.7}, "mean_interband_ε2_from_800_to_2500_nm": 41}, "ground_state": {"method": "r²SCAN", "program": "dft", "energy_above_hull_meV_per_atom": 113, "magnetic_order": "none"}, "notes_on_the_results": {"notes": ["The free electrons' plasma energy is 2.57 eV (2.8 at 59° from b, 2.7 at 29° from a and 2.1 at 32° from b). The plasmon is given for light polarised in the direction in which the crystal conducts best. That polarisation's ε₁ first rises through zero at 0.48 eV, but with an ε₂ of 73 that is too damped to count as a plasmon. The lowest zero that is sharp, or has little loss, is the plasmon at 15.62 eV.", "For light polarised in the direction in which the crystal conducts best, the ε₂ of the transitions between bands is already over 1 at 0.3 eV, the lowest energy that is looked at, so no onset is given. A clear window, in which it stays under 1 just above the plasmon, is looked for only where the plasmon lies under 5 eV.", "At 633 nm, by axis, ε is −0.19 + 26i at 6° from a, 0.79 + 21i at 28° from c and 1.6 + 24i at 25° from b. Depending on the polarisation, the reflectance runs from 54 to 59%, a contrast of 5 points.", "The absorption of a small sphere of it in water has no strong, clear peak between 0.5 and 5 eV, but rises to 62 μm² per μm³ by 5 eV. The sphere's plasmon needs ε₁ near −3.5 and a small ε₂.", "From 0.55 eV to 1.42 eV, ε₁ is negative for one polarisation and positive for another, and that is the widest of several such stretches. But to count as hyperbolic it has to be larger in size than ε₂ in both, and no such range is 0.05 eV wide. Within that stretch it comes nearest at 0.92 eV, where ε is −5.8 + 44i at 46° from c and 8.3 + 39i at 33° from b."]}, "run_times": {"this_property": ["r²SCAN single point with independent-particle optics (8 atoms, 392 k-points, 76 empty bands): 27 min on 16 vCPUs (AMD EPYC)."]}}